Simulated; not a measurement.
{"formula": "NH6AsO4", "space_group": "I-42d", "property": "piezoelectric response", "method": {"name": "r²SCAN, from the Berry phases and stresses of strained cells, the Born charges and the vibrations at Γ, at 0 K", "program": "dft", "known_error": "In our tests of r²SCAN on three crystals like wurtzite, d₃₃ was 2 to 20% from the measured one, and a soft crystal's coefficients, or those whose electrons' and atoms' parts largely cancel, can be much further off."}, "notes": ["The remaining notes are on the crystal's structure and ground state.", "The gap in r²SCAN is typically 20 to 30% too narrow, by our tests."], "caution": "The crystal's structure or ground state is in some doubt; see the notes after the results.", "structure": {"cell": {"a": 7.583, "c": 7.798}, "sites": [["N", "4a", 0, 0, 0], ["H", "8d", 0.3451, 0.25, 0.125], ["H", "16e", 0.0194, 0.6104, 0.3245], ["As", "4b", 0, 0, 0.5], ["O", "16e", 0.0916, 0.6604, 0.8718]], "relaxed_in": "r²SCAN", "starting_structure": "a calculated one from the Materials Project"}, "values": {"largest_longitudinal_e_C_per_m2": null, "largest_longitudinal_d_pC_per_N": null, "largest_shear_d_pC_per_N": null, "size_of_hydrostatic_d_pC_per_N": null, "largest_longitudinal_g_mV_m_per_N": null, "largest_thickness_coupling_k2_percent": null, "largest_shear_thickness_coupling_k2_percent": null, "largest_clamped_film_e31f_C_per_m2": null, "largest_harvesting_figure_GPa": null, "e_C_per_m2": null, "d_pC_per_N": null}, "ground_state": {"method": "r²SCAN", "program": "dft", "energy_above_hull_meV_per_atom": 34, "magnetic_order": "none"}, "notes_on_the_results": {"notes": ["No reliable coefficients were found. A vibration at Γ is imaginary, at 714i cm⁻¹, so in r²SCAN the crystal would distort, unless zero-point motion or heat holds it. The response to a strain is given only at a minimum. That vibration's kinetic energy is 75% H, 13% O and 11% As. Moving the atoms along the vibration at 714i cm⁻¹ would lower the space group to Cc or C2, or further, depending on how its components are combined.", "The remaining notes are on the crystal's structure and ground state.", "Learned potentials relaxed some other structures of this formula and put them higher, and DFT didn't calculate them, so one may still be lower."]}, "run_times": {"this_property": ["r²SCAN DFPT Γ-point phonons, permittivity and Born charges with their ground state (24 atoms, 45 k-points, further k-points of its own for the field's response): 32 s on 16 vCPUs (AMD EPYC)."]}}